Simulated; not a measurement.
{"formula": "CsMgAuS2", "space_group": "Cmme", "property": "band gap", "method": {"name": "HSE06, without phonons or spin–orbit coupling, but for the values that name the coupling", "program": "dft", "known_error": "In our tests on 150 semiconductors to which it gave 1 to 4 eV, HSE06 missed the measured gap by 0.3 eV on average, and was up to about 1 eV too narrow in ionic ones."}, "notes": ["The change that spin–orbit coupling makes to the gap is from HSE06 made self-consistent with it.", "In our tests on 16 gaps under 4 eV, HSE06 with the coupling was 0.2 eV narrower than measured on average, and it can be 1 eV narrower in an ionic crystal.", "Coordinates of k are in the reciprocal axes of the conventional cell."], "structure": {"cell": {"a": 6.327, "b": 14.029, "c": 5.972}, "sites": [["Cs", "4g", 0, 0.25, 0.2798], ["Mg", "4a", 0.25, 0, 0], ["Au", "4d", 0, 0, 0.5], ["S", "8m", 0, 0.1058, 0.8004]], "relaxed_in": "r²SCAN+rVV10", "starting_structure": "a calculated one, made by putting other elements into a structure from the Materials Project or the Crystallography Open Database and relaxing it with the learned potential PET-OMat"}, "values": {"band_gap_eV": 2.9, "gap_type": "direct", "valence_top_at": "zone-boundary point k = (0, 1, 0)", "conduction_bottom_at": "zone-boundary point k = (0, 1, 0)", "least_direct_gap_eV": 2.9, "band_gap_with_spin_orbit_eV": 2.71, "least_direct_gap_with_spin_orbit_eV": 2.71}, "ground_state": {"method": "r²SCAN+rVV10", "program": "dft", "energy_above_hull_meV_per_atom": 0, "band_gap_eV": 2.37, "band_gap_with_spin_orbit_eV": 2.17, "magnetic_order": "none"}, "run_times": {"this_property": ["HSE06 single point with band energies, 2 runs (10 atoms): 8 s (3×3×3 k-mesh, bands at 1 k-point) and 13 s (36 k-points, bands at 2 k-points) on 16 vCPUs (AMD EPYC).", "HSE06+SOC single point with band energies (10 atoms, 3×3×3 k-mesh, bands at 1 k-point): 77 s on 16 vCPUs (Intel Xeon).", "Together these used 26 vCPU-minutes."]}}